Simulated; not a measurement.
{"formula": "Sm3MnGaS7", "space_group": "P6_3", "property": "dielectric response", "method": {"name": "r²SCAN finite displacements for the vibrations and the Born charges, by forces and Berry phases, and HSE06 perturbation theory for the electronic permittivity, at 0 K, in its magnetic order", "program": "our DFT code", "known_error": "In our tests of this method on magnetic insulators in which HSE06 gave a value, most of them with a U, the electronic permittivity was typically 5% from the measured one (12 crystals, whose mean errors reached 10%), and the static one typically 7% (15, many measured at room temperature, whose mean errors reached 21%), but no tested crystal had 4f in the core."}, "notes": ["The indices and the reflectance, at normal incidence, hold well below the gap and above the vibrations, and the polarisability is by Clausius and Mossotti's relation. A single permittivity is a mean over directions, and the single index and the reflectance follow from the mean electronic permittivity. The principal indices are listed lowest first, and the birefringence is their spread.", "Tensors have x along a and y in the plane of a and b, and a Born tensor is that of the atom at its site's listed position, with a row for each direction of the field. An element's sites are numbered in the structure's order.", "The listed frequencies are harmonic, at Γ and transverse, with each degenerate set given once. Stability away from Γ wasn't calculated.", "The static permittivity is for a cell that keeps its shape, so it leaves out any part from a piezoelectric strain.", "The remaining notes are on the crystal's structure and ground state.", "Sm is calculated as trivalent, with its 4f electrons held in the core, so their moment and levels are left out. Its PAW file is pslibrary's, regenerated with an added f projector that was set by agreement with VASP.", "Sm's empty 4f level may really lie below the conduction band, and narrow the gap.", "r²SCAN can choose the wrong magnetic order, or give one to a crystal that really has none."], "caution": "Some of these results are doubtful; see the notes after them.", "structure": {"cell": {"a": 9.863, "c": 6.159}, "sites": [["Sm", "6c", 0.1511, 0.3781, 0], ["Mn", "2a", 0, 0, 0.31], ["Ga", "2b", "1/3", "2/3", 0.4223], ["S", "2b", "1/3", "2/3", 0.7868], ["S", "6c", 0.1, 0.2398, 0.5751], ["S", "6c", 0.0928, 0.5728, 0.2692]], "relaxed_in": "r²SCAN", "starting_structure": "a calculated one from the Materials Project"}, "values": {"static_permittivity": 16.4, "electronic_permittivity": 6.5, "ionic_permittivity": 9.86, "refractive_index": 2.55, "principal_refractive_indices": [2.535, 2.535, 2.578], "birefringence": 0.042, "reflectance_below_the_gap": 0.191, "electronic_polarisability_Å3_per_formula_unit": 40.1, "static_permittivity_tensor": [[15.6, 0, 0], [0, 15.6, 0], [0, 0, 17.8]], "electronic_permittivity_tensor": [[6.43, 0, 0], [0, 6.43, 0], [0, 0, 6.64]], "born_charges_e": [{"site": "Sm", "mean": 4.14, "tensor": [[3.53, -0.13, 0.21], [-0.03, 5.06, 0.58], [0.15, -0.03, 3.82]]}, {"site": "Mn", "mean": 2.29, "tensor": [[1.95, -0.02, 0], [0.02, 1.95, 0], [0, 0, 2.97]]}, {"site": "Ga", "mean": 2.64, "tensor": [[2.43, 0.06, 0], [-0.06, 2.43, 0], [0, 0, 3.06]]}, {"site": "S1", "mean": -2.42, "tensor": [[-2.26, -0.01, 0], [0.01, -2.26, 0], [0, 0, -2.75]]}, {"site": "S2", "mean": -2.62, "tensor": [[-2.7, -0.03, 0.14], [-0.14, -2.27, -0.43], [0.08, -0.23, -2.88]]}, {"site": "S3", "mean": -2.36, "tensor": [[-2.59, 0.21, 0.23], [0.24, -2.44, -0.12], [0.4, -0.12, -2.04]]}], "infrared_active_frequencies_cm-1": [49, 78, 88, 91, 112, 138, 146, 154, 171, 183, 197, 204, 217, 224, 237, 241, 254, 279, 293, 344, 348, 383], "permittivity_that_each_adds": [0.07, 0.04, 0.11, 0.05, 0.39, 0.97, 0.06, 1.47, 1.23, 1.27, 0.26, 1.97, 0.05, 0.63, 0.0, 0.35, 0.58, 0.07, 0.0, 0.17, 0.01, 0.1], "other_optical_frequencies_cm-1": [74, 74, 83, 84, 96, 115, 128, 130, 163, 180, 186, 194, 205, 228, 237, 239, 254, 256, 266, 276, 285, 350, 353, 383], "highest_polar_longitudinal_frequency_cm-1": 398}, "ground_state": {"method": "r²SCAN", "program": "our DFT code", "energy_above_hull_meV_per_atom": 0, "magnetic_order_without_4f_moments": "antiferromagnetic"}, "notes_on_the_results": {"notes": ["Perturbation theory here doesn't take r²SCAN with spin, so the electronic permittivity is HSE06's, on the same structure. The field's k-mesh was a little too coarse. So HSE06's response is corrected by half of the change that PBEsol+U shows from that mesh to a converged one, since HSE06's electronic permittivity changed by about that share in our tests. Uncorrected, the mean electronic permittivity is 6.39.", "Of the 9.86 that the ions add to the mean permittivity, 1.97 comes from the vibration at 204 cm⁻¹ (kinetic energy 71% S and 20% Mn), 1.47 from that at 154 cm⁻¹ (62% Sm and 25% S) and 1.27 from that at 183 cm⁻¹ (90% S). The lowest vibration that adds 0.1 or more is at 88 cm⁻¹ (72% Sm and 17% Mn), and adds 0.11. The polar vibrations' mean frequency, weighted by what each adds and taken over inverse squares, is 170 cm⁻¹. That leaves out those under 78 cm⁻¹, which together add only 0.07.", "The lowest optical vibration's kinetic energy is 86% Sm and 13% S, and the highest one's 78% S and 22% Ga.", "For comparison, the crystal was relaxed again and calculated wholly in PBEsol, with a U of 3.9 eV on Mn. Its volume there is 3.5% smaller. Its gap on the k-mesh is then 2.08 eV. That gives a mean electronic permittivity of 7.93 and a static one of 17.4, with the lowest vibration at 49 cm⁻¹. That relaxation, and any run in PBEsol with phonons or Berry phases, count in this record's times, but not in its values.", "The remaining notes are on the crystal's structure and ground state.", "Without a U, the gap in r²SCAN of a compound with moments on an open d shell can be several times too narrow."]}, "run_times": {"this_property": ["Our DFT code, r²SCAN finite-difference Γ-point phonons with their ground state (24 atoms, 45 k-points, spin-polarised): 22 min on 16 vCPUs (AMD EPYC).", "Our DFT code, r²SCAN single point with Berry-phase polarisation, 25 runs (24 atoms, 45 k-points, spin-polarised): 18 to 46 s each on 16 vCPUs (AMD EPYC), summing to 14 min.", "Our DFT code, HSE06 single point (24 atoms, 12 k-points, spin-polarised): 4.3 min on 16 vCPUs (AMD EPYC).", "Our DFT code, HSE06 DFPT permittivity and Born charges with their ground state (24 atoms, 12 k-points, spin-polarised): 19 min on 32 vCPUs (AMD EPYC).", "Our DFT code, PBEsol+U single point (24 atoms, 36 k-points, spin-polarised): 62 s on 4 vCPUs (AMD EPYC).", "Our DFT code, PBEsol+U single point, 2 runs (24 atoms, 96 k-points, spin-polarised): 33 to 34 s each on 16 vCPUs (AMD EPYC).", "Our DFT code, PBEsol+U single point with band energies, 8 runs (24 atoms, 96 k-points, spin-polarised): from 42 s (bands at 7 k-points) to 1.7 min (bands at 97 k-points) on 16 vCPUs (AMD EPYC), summing to 8.4 min.", "Our DFT code, PBEsol+U DFPT permittivity and Born charges with their ground state (24 atoms, 12 k-points, spin-polarised): 90 s on 16 vCPUs (AMD EPYC).", "Our DFT code, PBEsol+U DFPT permittivity and Born charges with their ground state (24 atoms, 45 k-points, 288-point k-mesh for the field's response in a reduced basis, spin-polarised): 5.9 min on 32 vCPUs (Intel Xeon).", "Our DFT code, PBEsol+U relaxation (24 atoms, 36 k-points, spin-polarised, 8 steps): 2.2 min on 16 vCPUs (AMD EPYC).", "Our DFT code, PBEsol+U DFPT Γ-point phonons, permittivity and Born charges with their ground state (24 atoms, 36 k-points, 6×6×6 k-mesh for the field's response in a reduced basis, spin-polarised): 34 min on 32 vCPUs (AMD EPYC).", "Together these used 46 vCPU-hours."]}}